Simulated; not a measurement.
{"formula": "CuPdO2", "space_group": "Pmna", "property": "lattice thermal conductivity", "of": {"temperature_K": 300}, "method": {"name": "the phonons' Boltzmann equation with three-phonon, four-phonon and isotope scattering but none by spins, and wave-like tunnelling between branches, on forces from r²SCAN", "program": "Our DFT code, phono3py 4.13 and FourPhonon 1.3, with our own scripts for the force constants", "known_error": "In our test of r²SCAN near 300 K on 44 crystals that are bonded in three dimensions, it lay typically 13% above single crystals' measured values and 50% above polycrystals', and one in ten was off by a factor of 2. None of those was a metal or a magnet, or held hydrogen."}, "notes": ["The conductivity is a mean over directions, for the perfect lattice as it is at 0 K, whether or not that survives to this temperature.", "The force constants were fitted to the forces in 68 randomly displaced supercells, with Born charges found by perturbation theory in our DFT code with PBEsol+U, on the crystal as relaxed in that, with a U of 7 eV on Cu.", "The forces are those of the antiferromagnetic state that was calculated, at 0 K. Heat that the spins carry is left out, and so is their scattering of phonons. That scattering would lower the lattice's part, above all where the spins are disordered. In our test at 300 K, MnF₂, MnO and MnTe, and NiO and Fe₂O₃ with a U, came out at 0.7 to 1.4 times their measured conductivities, but Cr₂O₃ at 3.4 times.", "The strongest bonds set the cubic forces' share, which says little of a loosely held atom.", "The carriers' medians are weighted by the heat that each mode carries, and that of the free path needn't be the product of the other two. These medians follow whichever modes still carry the heat, so more scattering can raise them.", "Branches are counted from the lowest at each wavevector.", "The phonons' mesh has 1,521 wavevectors, and a listed mode's share of the heat is that of all its equivalent wavevectors together. The modes nearest Γ also stand for the longer waves that the mesh misses, so their shares, and those of the lowest frequencies, depend on the mesh.", "The grains' walls are taken to scatter every phonon. The values by axis within one grain include tunnelling.", "The crystal is taken as perfectly ordered, and any mixing of its elements on one kind of site, as in a solid solution, would usually lower the conductivity, and greatly if their masses differ widely.", "The heat capacity and the diffusivity too are the vibrations' alone.", "Wavevectors q are in the reciprocal axes of the conventional cell.", "The remaining notes are on the crystal's structure and ground state.", "r²SCAN can choose the wrong magnetic order, or give one to a crystal that really has none."], "caution": "The crystal's structure or ground state is in some doubt; see the notes after the results.", "values": {"conductivity_W_per_m_K": 60, "conductivity_by_axis_W_per_m_K": {"a": 58, "b": 58, "c": 63}, "isotopically_pure_conductivity_W_per_m_K": 64, "conductivity_in_100_nm_grains_W_per_m_K": 24, "conductivity_by_axis_within_one_100_nm_grain_W_per_m_K": {"a": 23, "b": 23, "c": 27}, "frequency_below_which_heat_is_carried_in_100_nm_grains_cm-1": {"50%": 104, "90%": 216}, "percent_of_heat_by_the_lowest_three_branches_in_100_nm_grains": 61, "lattice_thermal_diffusivity_mm2_per_s": 22, "isochoric_heat_capacity_MJ_per_m3_K": 2.77, "heat_carriers": {"median_free_path_nm": 170, "median_speed_km_per_s": 3.1, "median_lifetime_ps": 52, "percent_of_heat_capacity_that_carries_half_the_heat": 2.6}, "frequency_below_which_heat_is_carried_cm-1": {"50%": 75, "90%": 165}, "percent_of_heat_by_frequency_cm-1": {"0 to 25": 6, "25 to 50": 18, "50 to 75": 26, "75 to 100": 20, "100 to 125": 11, "125 to 150": 6, "150 to 175": 6, "175 to 200": 3, "200 to 225": 1, "over 225": 4}, "percent_of_heat_by_branch": {"1": 38, "2": 24, "3": 17, "4": 4, "5": 2, "6": 3, "7 to 24": 12}, "modes_that_carry_the_most_heat": [{"branch": 3, "at": "q = (1/9, 1/13, 1/13)", "equivalent_wavevectors": 8, "frequency_cm-1": 66, "speed_km_per_s": 5.9, "lifetime_ps": 76, "percent_of_heat": 1.5}, {"branch": 3, "at": "q = (1/9, 0, 0)", "equivalent_wavevectors": 2, "frequency_cm-1": 51, "speed_km_per_s": 7.1, "lifetime_ps": 140, "percent_of_heat": 1.4}, {"branch": 3, "at": "q = (1/9, 0, 1/13)", "equivalent_wavevectors": 4, "frequency_cm-1": 57, "speed_km_per_s": 6.5, "lifetime_ps": 100, "percent_of_heat": 1.4}, {"branch": 3, "at": "q = (0, 0, 1/13)", "equivalent_wavevectors": 2, "frequency_cm-1": 31, "speed_km_per_s": 5.0, "lifetime_ps": 320, "percent_of_heat": 1.4}, {"branch": 3, "at": "q = (1/9, 1/13, 0)", "equivalent_wavevectors": 4, "frequency_cm-1": 57, "speed_km_per_s": 6.5, "lifetime_ps": 94, "percent_of_heat": 1.3}, {"branch": 3, "at": "q = (0, 1/13, 0)", "equivalent_wavevectors": 2, "frequency_cm-1": 31, "speed_km_per_s": 5.0, "lifetime_ps": 290, "percent_of_heat": 1.2}, {"branch": 1, "at": "q = (1/9, 1/13, 1/13)", "equivalent_wavevectors": 8, "frequency_cm-1": 20, "speed_km_per_s": 2.1, "lifetime_ps": 400, "percent_of_heat": 1.0}, {"branch": 3, "at": "q = (0, 1/13, 1/13)", "equivalent_wavevectors": 4, "frequency_cm-1": 50, "speed_km_per_s": 5.5, "lifetime_ps": 100, "percent_of_heat": 0.9}], "heat_capacity_weighted_anharmonic_linewidth_percent_of_frequency": 0.55, "cubic_forces_at_classical_thermal_displacements_percent_of_harmonic": 16, "four_phonon_percent_of_heat_carrying_phonons_scattering": 10, "tunnelling_percent_of_conductivity": 0}, "structure": {"cell": {"a": 5.247, "b": 4.184, "c": 4.214}, "sites": [["Cu", "2a", 0, 0, 0], ["Pd", "2c", 0.5, 0.5, 0], ["O", "4g", 0.25, 0.2333, 0.25]], "relaxed_in": "r²SCAN", "starting_structure": "a calculated one from the Materials Project"}, "ground_state": {"method": "r²SCAN", "program": "our DFT code", "energy_above_hull_meV_per_atom": 0, "magnetic_order": "antiferromagnetic"}, "notes_on_the_results": {"notes": ["The conductivity would be 14% higher without four-phonon scattering, and 1% lower in the relaxation-time approximation.", "Our own correction for the longest sound waves, which phono3py's mesh samples poorly, gives 7% of the conductivity.", "By the fitted force constants, the lowest optical mode at Γ is 114 cm⁻¹, with 68% of its kinetic energy on Cu and 32% on Pd; and the lowest mode of the waves that double the cell, at q = (1/2, 0, 0), is 58 cm⁻¹, with 48% of its kinetic energy on Pd, 27% on Cu and 24% on O. A mode can be low because its atoms are heavy, so these shares needn't show which atom is held most loosely.", "A separate calculation of its harmonic spectrum, by frozen waves, found no imaginary mode at its own wavevectors.", "The remaining notes are on the crystal's structure and ground state.", "Only estimates put some other structures of this formula higher, so one may still be lower. They rest partly on a stored DFT result in VASP's r²SCAN, shifted by a fit to the scale of our DFT code's r²SCAN, and partly on a structure that a learned potential relaxed, and DFT didn't.", "Without a U, the gap in r²SCAN of a compound with moments on an open d shell can be several times too narrow."]}, "run_times": {"this_property": ["Drawing of randomly displaced supercells: 2 s on 4 vCPUs (AMD EPYC).", "Our DFT code, r²SCAN single point, 72 runs (spin-polarised): from 15 s (48 atoms, 12 k-points) to 2.4 min (80 atoms, 3×3×3 k-mesh) on 16 vCPUs (AMD EPYC), summing to 45 min.", "Our DFT code, PBEsol+U single point, 6 runs (16 atoms, spin-polarised): from 8 s (36 k-points, light settings) to 35 s (256 k-points) on 4 vCPUs (AMD EPYC), summing to 1.8 min.", "Our DFT code, PBEsol+U search for the lowest filling of the orbitals, 2 runs (16 atoms, 18 k-points, spin-polarised, light settings): 6 to 11 s each on 4 vCPUs (AMD EPYC).", "Our DFT code, PBEsol+U relaxation (16 atoms, 48 k-points, spin-polarised, 5 steps): 21 s on 4 vCPUs (AMD EPYC).", "Our DFT code, PBEsol+U relaxation (16 atoms, 108 k-points, spin-polarised, 2 steps): 12 s on 16 vCPUs (AMD EPYC).", "Our DFT code, PBEsol+U single point with band energies, 2 runs (16 atoms, 210 k-points, spin-polarised): 15 s (bands at 32 k-points) and 21 s (bands at 138 k-points) on 16 vCPUs (AMD EPYC).", "Our DFT code, PBEsol+U single point with band energies (16 atoms, 210 k-points, bands at 17 k-points, spin-polarised): 29 s on 4 vCPUs (AMD EPYC).", "Our DFT code, PBEsol+U DFPT permittivity and Born charges with their ground state (16 atoms, 120 k-points, further k-points of its own for the field's response, spin-polarised): 43 s on 16 vCPUs (AMD EPYC).", "phono3py and FourPhonon, phonon Boltzmann transport with three-phonon scattering and randomly sampled four-phonon processes, after a fit of force constants to given forces (8 atoms, 1,521 three-phonon q-points): 5.4 min on 16 vCPUs (AMD EPYC).", "Together these used 14 vCPU-hours."]}}